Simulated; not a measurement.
{"formula": "Pd5PtAg4", "space_group": "P4/mmm", "property": "optical response and colour of a metal", "method": {"name": "r²SCAN", "program": "dft", "known_error": "In our tests on 21 metals, its reflectance near 633 nm missed the measured one by 4 percentage points in the median, but by 19 to 28 in copper, TiN and AuAl₂, and in an earlier test by 38 in VN."}, "notes": ["The spectrum is that of independent particles, without local fields or spin–orbit coupling. The free electrons' damping isn't calculated, but taken as 0.1 eV. The transitions between bands are smeared by 0.1 eV, and their lifetimes, which would smooth peaks and dips, are left out.", "A reflectance is a flat surface's at normal incidence, and the colour is that of its mirror reflection in daylight. They and ε are means over polarisations. The film is free-standing and has that mean ε, and the sunlight is AM1.5G. The sphere is far smaller than the wavelength, and a value for a range is a mean over photon energy.", "r²SCAN puts the filled d bands of Ag too high, so any transitions from them begin too low, in a true metal by some tenths of an eV. These are the figures of the magnetic order that is given, and can change much with that order. The plasma energy and colour can be far off if the moments are false.", "The lowest plasmon is taken as the first energy at which ε₁ rises through zero with an ε₂ under 2, or under 5 if that zero is sharp. The strongest peak of energy loss can lie far higher. Over 8 eV ε₁ often grazes zero, so the plasmon can be many eV wide, and another zero could have counted. Its energy hasn't been tested against measurement.", "The remaining notes are on the crystal's structure and ground state.", "The magnetic orders were compared without spin–orbit coupling, which is strong on Pt, and can change which is lowest."], "caution": "The crystal's structure or ground state is in some doubt; see the notes after the results.", "structure": {"cell": {"a": 2.806, "c": 20.079}, "sites": [["Pd", "1a", 0, 0, 0], ["Pd", "2g", 0, 0, 0.2017], ["Pd", "2g", 0, 0, 0.4041], ["Pt", "1d", 0.5, 0.5, 0.5], ["Ag", "2h", 0.5, 0.5, 0.1009], ["Ag", "2h", 0.5, 0.5, 0.3024]], "relaxed_in": "r²SCAN", "starting_structure": "a calculated one from the Alexandria database"}, "values": {"unscreened_plasma_energy_of_free_electrons_eV": 5.98, "least_unscreened_plasma_energy_over_polarisations_eV": 5.0, "polarisation_of_plasmon_and_onset": "across c", "lowest_plasmon_eV": 22.65, "interband_onset_eV": null, "reflectance_percent": {"450 nm": 53, "550 nm": 60, "633 nm": 64, "650 nm": 65}, "permittivity_at_633_nm": {"ε1": -9.5, "ε2": 16}, "interband_ε2": {"0.5 eV": 48, "0.75 eV": 36, "1 eV": 28, "1.25 eV": 23, "1.5 eV": 20, "2 eV": 15, "3 eV": 10, "5 eV": 4.5}, "plasmonic_quality_−ε1/ε2_at_633_nm": 0.61, "colour_CIELAB": {"L*": 82, "a*": 1, "b*": 6, "C*": 6}, "sunlight_absorbed_by_an_opaque_piece_percent": 32, "daylight_through_a_10_nm_film_percent": 29, "width_of_hyperbolic_range_eV": 0.0, "absorption_of_a_small_sphere_in_water_um2_per_um3": {"400 to 700 nm": 21, "700 to 1350 nm": 4.5}, "mean_interband_ε2_from_800_to_2500_nm": 29}, "ground_state": {"method": "r²SCAN", "program": "dft", "energy_above_hull_meV_per_atom": 22, "magnetic_order": "ferromagnetic", "kind_of_order_is_decided_in_this_method": false}, "notes_on_the_results": {"notes": ["The free electrons' plasma energy is 5.98 eV (6.4 across c and 5.0 along c). The plasmon is given for light polarised across c, where the crystal conducts best. That polarisation's ε₁ first rises through zero at 6.93 eV, but with an ε₂ of 2.4 that is too damped to count as a plasmon. With such a loss a zero counts only if its width is under a fifth of its energy, and this one's width is 4.92 eV. The lowest zero that is sharp, or has little loss, is the plasmon at 22.65 eV.", "For light polarised across c, the ε₂ of the transitions between bands is already over 1 at 0.3 eV, the lowest energy that is looked at, so no onset is given. A clear window, in which it stays under 1 just above the plasmon, is looked for only where the plasmon lies under 5 eV.", "The absorption of a small sphere of it in water has no strong, clear peak between 0.5 and 5 eV, but rises to 105 μm² per μm³ by 5 eV. The sphere's plasmon needs ε₁ near −3.5 and a small ε₂.", "From 6.93 eV to 7.10 eV, ε₁ is negative for one polarisation and positive for another. But to count as hyperbolic it has to be larger in size than ε₂ in both, and no such range is 0.05 eV wide. Within that stretch it comes nearest at 7.02 eV, where ε is 0.09 + 2.4i across c and −0.08 + 2.4i along c.", "The remaining notes are on the crystal's structure and ground state.", "The magnetic order is undecided, since the lowest states are too close to rank with confidence. DFT often gives a metal weak moments that the real one lacks, so this one's may not be real.", "Spin–orbit coupling takes the ground state's largest spin moment from 0.37 to 0.21 μB."]}, "run_times": {"this_property": ["r²SCAN single point with independent-particle optics (10 atoms, 676 k-points, 338-point k-mesh for the optics, 176 bands, k·p interpolation between the k-points, spin-polarised): 1.9 min on 16 vCPUs (AMD EPYC)."]}}